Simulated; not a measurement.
{"formula": "Cu2HgSnSe4", "space_group": "Pmn2_1", "property": "surface energy and work function", "of": {"face": "(1 1 0)", "termination": "Se, with Hg at 0.15 Å beneath it as cut"}, "method": {"name": "r²SCAN+rVV10 on a slab", "program": "dft", "known_error": "In our r²SCAN tests, work functions were 0.2 eV too low on average and up to 0.7 (37 faces of 16 crystals), and five elements' mean surface energies within 21% of measurement; compounds' are untested."}, "notes": ["The surface stress is rough: in our test on one face of a metal, it went from 0.8 to 1.9 N/m with the mesh and the thickness.", "The cut breaks 5.5 Cu–Se (2.40 to 2.41 Å) and 2.7 Hg–Se (2.69 Å) bonds per nm², for the two new faces together.", "The slab is bare and stoichiometric. A learned potential (PET-OMat) chose its cut and starting positions, from which r²SCAN+rVV10 relaxed it. A reconstruction may have been missed, and no other thickness was tried.", "The values leave out spin–orbit coupling.", "The remaining notes are on the crystal's structure and ground state.", "r²SCAN+rVV10 puts Cu's and Ag's filled d levels too high, so such a compound's gap is typically 0.6 to 1.1 eV too narrow, and can close."], "caution": "Some of these results are doubtful; see the notes after them.", "values": {"surface_energy_J_per_m2": 0.34, "work_function_eV": null, "tensile_surface_stress_averaged_over_directions_N_per_m": -0.1, "outer_atoms_move_out_from_slab_middle_A": {"Se": -0.06}}, "structure": {"cell": {"a": 8.212, "b": 7.027, "c": 6.734}, "sites": [["Cu", "4b", 0.2496, 0.1656, 0], ["Hg", "2a", 0, 0.3434, 0.4963], ["Sn", "2a", 0, 0.6696, 0.0016], ["Se", "2a", 0, 0.3152, 0.1011], ["Se", "2a", 0, 0.7033, 0.6192], ["Se", "4b", 0.2453, 0.8516, 0.1437]], "relaxed_in": "r²SCAN+rVV10", "starting_structure": "a calculated one from the Open Quantum Materials Database", "slab": {"atoms": 32, "thickness_A": 10.7, "surface_cell": {"a": 6.73, "b": 10.81, "gamma": 90.0}}}, "ground_state": {"method": "r²SCAN+rVV10", "program": "dft", "energy_above_hull_meV_per_atom": 12, "magnetic_order": "none"}, "notes_on_the_results": {"notes": ["The crystal has next to no gap, but the slab has one of 0.52 eV, and its Fermi level is taken at the middle of that. So its levels are unreliable, and aren't given as values.", "The atoms of so soft a crystal can stay where the learned potential left them, with forces under the limit, so the outer atoms' moves are unsure.", "The remaining notes are on the crystal's structure and ground state.", "Another structure of this formula, a measured one (COD 1531986) in space group I-42m, lies 6 meV per atom below the crystal."]}, "run_times": {"this_property": ["The learned potential PET-OMat, first guess at the structure, which DFT may not use (16 atoms): 10 s on 4 vCPUs (AMD EPYC).", "The learned potential PET-OMat, screening and relaxations of candidate slabs, 3 runs (at most 112 atoms): from 42 s (1 face) to 6.1 min (14 faces) on 16 vCPUs (AMD EPYC), summing to 7.8 min.", "r²SCAN+rVV10 relaxation in a fixed cell, 4 runs (32 atoms, cell with vacuum): from 65 s (30 k-points, 5 steps) to 5.7 min (36 k-points, 7 steps) on 16 vCPUs, summing to 12 min.", "r²SCAN+rVV10 single point, 7 runs: from 39 s (16 atoms, 630 k-points) to 2.6 min (32 atoms, 45 k-points, cell with vacuum) on 16 vCPUs, summing to 8.8 min.", "r²SCAN+rVV10 single point with band energies, 3 runs (32 atoms, cell with vacuum): from 70 s (63 k-points, bands at 16 k-points) to 1.7 min (45 k-points, bands at 14 k-points) on 16 vCPUs, summing to 4.4 min.", "Together these used 8.8 vCPU-hours.", "These runs were for 4 cuts of its faces together."]}}